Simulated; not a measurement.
{"formula": "CsBa2ReO6", "space_group": "R-3", "property": "electric field gradients and quadrupole couplings", "method": {"name": "r²SCAN", "program": "dft", "known_error": "In our tests on 74 crystals, 83 quadrupole couplings of various elements lay typically 10% from the measured ones, and within 25% four times in five, though small ones can be far off."}, "notes": ["The gradients are for atoms at rest. Vzz is the tensor's principal value of largest size. A coupling is the size of eQVzz/h, for the isotope's tabulated quadrupole moment Q (Stone, IAEA, INDC(NDS)-0833, 2021). The gradients are calculated with harder PAW data than usual, which can change the gradients at elements other than Re by about a tenth.", "Spin–orbit coupling is left out, which can move the gradients at and beside Re. In our tests it moved some heavy elements' by next to nothing, and Bi's in Bi₂Se₃ by over half.", "The remaining notes are on the crystal's structure and ground state.", "The gap in r²SCAN is typically 20 to 30% too narrow, by our tests."], "caution": "Some of these results are doubtful; see the notes after them.", "structure": {"cell": {"a": 6.6, "c": 14.67}, "sites": [["Cs", "3a", 0, 0, 0], ["Ba", "6c", 0, 0, 0.2665], ["Re", "3b", 0, 0, 0.5], ["O", "18f", -0.0006, 0.2311, 0.4249]], "relaxed_in": "r²SCAN", "starting_structure": "a calculated one from the Alexandria database"}, "values": {"sites": {"Cs": {"Vzz_1e21_V_per_m2": 13.2, "asymmetry": 0.0, "isotope": "133Cs", "quadrupole_coupling_size_MHz": 1.09, "highest_NQR_line_MHz": 0.234}, "Ba": {"Vzz_1e21_V_per_m2": 9.28, "asymmetry": 0.0, "isotope": "137Ba", "quadrupole_coupling_size_MHz": 53.0, "highest_NQR_line_MHz": 26.5}, "Re": {"Vzz_1e21_V_per_m2": -3.38, "asymmetry": 0.0, "Vzz_axis": "along c", "isotope": "187Re", "quadrupole_coupling_size_MHz": 158, "highest_NQR_line_MHz": 47.5}, "O": {"Vzz_1e21_V_per_m2": -1.29, "asymmetry": 0.91, "isotope": "17O", "quadrupole_coupling_size_MHz": 0.796, "highest_NQR_line_MHz": 0.214}}}, "ground_state": {"method": "r²SCAN", "program": "dft", "energy_above_hull_meV_per_atom": 65, "magnetic_order": "none"}, "notes_on_the_results": {"notes": ["By Löwdin's projections, Re's d orbitals hold 4.48 electrons, and dxy + dx²−y² − (dxz + dyz)/2 − dz² is −0.02, with z along the axis of Vzz. These counts move charge from anions to cations, so they compare only between sites with like neighbours, and to about 0.03 electron. A positive imbalance makes Vzz more positive, but uneven p orbitals, which aren't counted, often outweigh it.", "Where the asymmetry is near 1, Vzz's sign and axis say little."]}, "run_times": {"this_property": ["r²SCAN single point with electric field gradients (10 atoms, 6×6×6 k-mesh, 800 eV cutoff): 16 s on 4 vCPUs (AMD EPYC).", "r²SCAN single point (10 atoms, 6×6×6 k-mesh): 6 s on 4 vCPUs (AMD EPYC).", "Together these used 88 vCPU-seconds."]}}